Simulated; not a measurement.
{"formula": "ZrCoPdAl", "space_group": "F-43m", "property": "optical response and colour of a metal", "method": {"name": "r²SCAN", "program": "dft", "known_error": "In our tests on 21 metals, its reflectance near 633 nm missed the measured one by 4 percentage points in the median, but by 19 to 28 in copper, TiN and AuAl₂, and in an earlier test by 38 in VN."}, "notes": ["The spectrum is that of independent particles, without local fields or spin–orbit coupling. The free electrons' damping isn't calculated, but taken as 0.1 eV. The transitions between bands are smeared by 0.1 eV, and their lifetimes, which would smooth peaks and dips, are left out.", "A reflectance is a flat surface's at normal incidence, and the colour is that of its mirror reflection in daylight. They and ε are means over polarisations. The film is free-standing and has that mean ε, and the sunlight is AM1.5G. The sphere is far smaller than the wavelength, and a value for a range is a mean over photon energy. The dip is the lowest clear local minimum from 390 to 750 nm, and its place is only rough.", "These are the figures of the magnetic order that is given, and can change much with that order. The plasma energy and colour can be far off if the moments are false.", "The lowest plasmon is taken as the first energy at which ε₁ rises through zero with an ε₂ under 2, or under 5 if that zero is sharp. The strongest peak of energy loss can lie far higher. Over 8 eV ε₁ often grazes zero, so the plasmon can be many eV wide, and another zero could have counted. Its energy hasn't been tested against measurement.", "The remaining notes are on the crystal's structure and ground state.", "r²SCAN puts the magnetic metals Cr, Fe and Co too low in energy beside many of their compounds, so one that has been made can seem unstable, most of all where that element is among its competing phases.", "r²SCAN can give a metal moments that are too large, or that the real one lacks, and can choose the wrong order."], "caution": "The crystal's structure or ground state is in some doubt; see the notes after the results.", "structure": {"cell": {"a": 6.292}, "sites": [["Zr", "4a", 0, 0, 0], ["Co", "4c", 0.25, 0.25, 0.25], ["Pd", "4d", 0.75, 0.75, 0.75], ["Al", "4b", 0.5, 0.5, 0.5]], "relaxed_in": "r²SCAN", "starting_structure": "a calculated one from the Open Quantum Materials Database"}, "values": {"unscreened_plasma_energy_of_free_electrons_eV": 3.57, "lowest_plasmon_eV": 15.12, "interband_onset_eV": null, "reflectance_percent": {"450 nm": 44, "550 nm": 50, "633 nm": 46, "650 nm": 45}, "permittivity_at_633_nm": {"ε1": 9.4, "ε2": 17}, "dip_in_reflectance": {"wavelength_nm": 670, "reflectance_percent": 45}, "interband_ε2": {"0.5 eV": 14, "0.75 eV": 33, "1 eV": 27, "1.25 eV": 19, "1.5 eV": 19, "2 eV": 17, "3 eV": 12, "5 eV": 12}, "colour_CIELAB": {"L*": 75, "a*": -3, "b*": 5, "C*": 6}, "sunlight_absorbed_by_an_opaque_piece_percent": 51, "daylight_through_a_10_nm_film_percent": 24, "width_of_hyperbolic_range_eV": null, "absorption_of_a_small_sphere_in_water_um2_per_um3": {"400 to 700 nm": 13, "700 to 1350 nm": 6.0}, "mean_interband_ε2_from_800_to_2500_nm": 23}, "ground_state": {"method": "r²SCAN", "program": "dft", "energy_above_hull_meV_per_atom": 33, "magnetic_order": "antiferromagnetic"}, "notes_on_the_results": {"notes": ["The mean ε₁ first rises through zero at 0.55 eV, but with an ε₂ of 23 that is too damped to count as a plasmon. The lowest zero that is sharp, or has little loss, is the plasmon at 15.12 eV.", "Up to 8 eV, the mean ε₂ of the transitions between bands has local peaks of 34 at 0.8 eV and 20 at 2.2 eV. It is already over 1 at 0.3 eV, the lowest energy that is looked at, so no onset is given. A clear window, in which it stays under 1 just above the plasmon, is looked for only where the plasmon lies under 5 eV.", "At 633 nm, depending on the polarisation, the reflectance runs from 43 to 47%, a contrast of 4 points.", "The absorption of a small sphere of it in water has no strong, clear peak between 0.5 and 5 eV, but rises to 41 μm² per μm³ by 5 eV. The sphere's plasmon needs ε₁ near −3.5 and a small ε₂.", "The order of its spins splits polarisations that the structure makes alike, so its contrast between polarisations and any hyperbolic range may owe something to that order, and aren't given as values.", "The remaining notes are on the crystal's structure and ground state.", "In its magnetic order, a distortion strains the crystal by up to 0.2%, which is averaged out in the structure that is given."]}, "run_times": {"this_property": ["r²SCAN single point with independent-particle optics (8 atoms, 1,728 k-points, 121 bands, k·p interpolation between the k-points, spin-polarised): 2.8 min on 16 vCPUs (Intel Xeon)."]}}